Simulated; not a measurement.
{"formula": "Fe2Mo3O12", "space_group": "Pbcn", "property": "orbital make-up of the electronic states", "method": {"name": "r²SCAN+U (U = 2.5 eV on Fe and 2.7 eV on Mo), with Löwdin's projections of the states", "program": "our DFT code", "known_error": "In our tests on eleven compounds of Cr to Ni, VASP's U, which acts on other orbitals than our DFT code's, gave the d states 1 to 9 points more of the valence edge, in one made the lowest empty state another band's, and moved the d states' centre up by up to 0.4 eV and the anion's p down by up to 0.6 in the five where those were compared, while another choice of orbitals often changes a share by 10 to 60% of itself."}, "notes": ["Our DFT code projects the states on free atoms' orbitals, made orthogonal by Löwdin's method, and our own script averages over energy, so counts and shares are approximate.", "A shell's centre is the mean energy of the middle 80% of its filled states, over all its element's atoms, and its marks are the means around their 10% and 90% points. Its count includes its share of the bonds, so a formally empty shell has one too.", "What a shell has below the lowest energy that is counted, as in the 2s bands of N, O and F, is left out, so its count can be short.", "Energies are from the valence-band top, and states are counted down to −12 eV. A shell may have gaps between its marks, so its centre is a mean and needn't be a level. Weight in a distant band can pull a mark far out, and the centre too.", "The U lowers the filled states of the shell that it acts on and raises the empty ones, so these figures depend on its size.", "The shares of the highest filled and the lowest empty state are means over any states that are degenerate with them. Those within 0.3 eV can differ, since a flatter band nearby can outweigh that state.", "The rest of the states lies in shells that aren't named, such as most elements' outer s, or in no orbital, as between the atoms. Most metals' empty p shells aren't projected on, so their neighbours' counts and shares take in part of that weight.", "The remaining notes are on the crystal's structure and ground state.", "In our tests on oxides, the gap in r²SCAN with a U missed measured ones by 0.5 eV on average, and was about as often too wide as too narrow.", "r²SCAN+U can choose the wrong magnetic order, or give one to a crystal that really has none."], "structure": {"cell": {"a": 12.863, "b": 9.324, "c": 9.394}, "sites": [["Fe", "8d", 0.1198, 0.2508, 0.0364], ["Mo", "4c", 0, 0.5227, 0.25], ["Mo", "8d", 0.1457, 0.0992, 0.3776], ["O", "8d", 0.0239, 0.1747, 0.418], ["O", "8d", 0.0568, 0.37, 0.8832], ["O", "8d", 0.0967, 0.4118, 0.175], ["O", "8d", 0.1405, 0.0881, 0.9031], ["O", "8d", 0.1754, 0.133, 0.1971], ["O", "8d", 0.2409, 0.1751, 0.4897]], "relaxed_in": "r²SCAN+U (U = 2.5 eV on Fe and 2.7 eV on Mo)", "starting_structure": "a calculated one from the Materials Project"}, "values": {"filled_shells": {"Fe 3d": {"electrons_per_atom": 5.5, "centre_eV": -5.4, "lower_mark_eV": -6.6, "upper_mark_eV": -1.4}, "Mo 4d": {"electrons_per_atom": 3.4, "centre_eV": -3.56, "lower_mark_eV": -4.9, "upper_mark_eV": -2.2}, "O 2p": {"electrons_per_atom": 4.8, "centre_eV": -2.01, "lower_mark_eV": -4.5, "upper_mark_eV": -0.3}}, "shares_within_0.3_eV_of_the_valence_band_top_percent": {"O 2p": 90, "Fe 3d": 6, "Mo 4d": 1, "the rest": 3}, "shares_within_0.3_eV_of_the_conduction_band_bottom_percent": {"Fe 3d": 80, "Mo 4d": 10, "O 2p": 8, "the rest": 1}, "shares_of_the_highest_filled_state_percent": {"O 2p": 89, "Fe 3d": 8, "Mo 4d": 1, "the rest": 3}, "shares_of_the_lowest_empty_state_percent": {"Fe 3d": 78, "Mo 4d": 14, "O 2p": 7, "the rest": 2}}, "ground_state": {"method": "r²SCAN+U", "program": "our DFT code", "energy_above_hull_meV_per_atom": 0, "magnetic_order": "antiferromagnetic"}, "run_times": {"this_property": ["Our DFT code, r²SCAN+U single point with density of states (68 atoms, 3×3×3 k-mesh, 180-point k-mesh for the density of states, spin-polarised): 12 min on 16 vCPUs (AMD EPYC)."]}}